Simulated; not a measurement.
{"material": "amorphous Al₇₈P₁₂Si₁₀ oxide", "nominal_atomic_percent": {"Al": 29.21, "O": 62.55, "P": 4.49, "Si": 3.75}, "how_its_cells_were_made": "The learned potential PET-MAD-S 1.6 cooled 6 melts of about 101 atoms (starting temperature 3100 to 3700 K) at 68 to 80 K/ps, with its pressure corrected to DFT's, to 45% of their starting temperature, and then to 300 K in a few ps. VASP, in r²SCAN+rVV10 without spin, then relaxed each glass's atoms and volume at 0 K. Springs kept the hot anions from pairing. So fast a quench leaves more disorder than a real glass has, and the composition may really crystallise or unmix.", "cells": 6, "density": {"method": "The volume that VASP's r²SCAN+rVV10 gave after the learned potential's quench.", "known_error": "It was 4% from the measured density (root mean square) in 45 oxide glasses and dense films.", "g_per_cm3": 2.9}, "thermal_conductivity": {"method": "Calculated by the harmonic theory of Allen and Feldman, in r²SCAN+rVV10 without spin, by our plane-wave PAW DFT code. That relaxed each cell's atoms again at its volume, to 0.003 eV/Å, and found its force constants by perturbation theory, at 500 eV and Γ. They were interpolated to 4×4×4 wavevectors, with the long-ranged forces of the Born charges. A mode's diffusivity sums its couplings to the others by the heat flux, and we gave that sum's delta function a Gaussian's standard deviation of 1.5 to 1.6 meV, which is four spacings of the lower half of the modes. The modes have Bose–Einstein statistics, and the structure is frozen at every temperature. Anharmonicity, the long free paths of sound waves, any electrons' heat and a film's interfaces are left out.", "known_error": "It usually reads low, and it failed its check on films. For about 55 bulk oxide glasses at room temperature, it gave a median 0.8 of the measured value, and 0.65 to 1.1 for eight in ten. About a quarter of those were measured as diffusivities, which we multiplied by our own heat capacities. For 19 oxide and nitride films the median was 0.8 too, but that range was 0.5 to 1.6, and it predicted the changes between one laboratory's films no better than assuming none. In–Zn and In–Ga–Zn oxides read 0.45 to 0.75, and no oxide of Hf or Zr could be checked. Other temperatures are nearly unchecked, and the cold values can be much lower still, as Si₃N₄'s was at 100 K.", "numerical_tests": "In tests on three to fourteen oxide cells each, other k-points, a higher cutoff or HSE06 moved the value at 300 K by under 2%. Twice the atoms moved Al₂O₃'s by 2%, and SiO₂'s by −1 ± 8%. VASP's force constants, with our own sum, agreed within 3% in two cells.", "at_300_k_w_per_m_k": 1.18, "its_standard_error_over_the_cells": 0.03, "by_cell_at_300_k_w_per_m_k": {"1": 1.14, "2": 1.25, "3": 1.11, "4": 1.11, "5": 1.27, "6": 1.22}, "thermal_diffusivity_at_300_k_mm2_per_s": 0.532, "by_temperature_w_per_m_k": {"100 K": 0.478, "150 K": 0.734, "200 K": 0.931, "250 K": 1.08, "300 K": 1.18, "400 K": 1.32, "500 K": 1.41, "600 K": 1.46}}, "minimum_thermal_conductivity": {"method": "Cahill and Pohl's formula, for comparison, with the speeds of sound from Voigt's averages of VASP's r²SCAN+rVV10 elastic constants. For those a learned potential proposed how the ions follow a strain.", "known_error": "For about 75 oxides and nitrides, the value at 300 K was a median 1.0 times the measured one, and 0.7 to 1.6 for eight in ten. Such cells' Young's moduli average about a fifth under the measured ones, so the speeds are probably a tenth low.", "longitudinal_and_transverse_speeds_km_per_s": [7.12, 4.01], "at_300_k_w_per_m_k": 1.3, "at_high_temperature_w_per_m_k": 1.6}, "thermodynamics": {"method": "Our harmonic sums over the same r²SCAN+rVV10 modes of our DFT code, at constant volume.", "known_error": "They weren't checked against measurements. They leave out anharmonicity, expansion, the glass transition and the configurational entropy.", "heat_capacity_j_per_g_k": {"100 K": 0.233, "150 K": 0.398, "200 K": 0.545, "250 K": 0.667, "300 K": 0.766, "400 K": 0.907, "500 K": 0.997, "600 K": 1.06}, "vibrational_entropy_at_300_k_j_per_k_and_mole_of_atoms": 13.3, "zero_point_energy_mev_per_atom": 95.9}, "vibrations": {"method": "Our sums over the same harmonic r²SCAN+rVV10 modes and Allen–Feldman diffusivities of our DFT code, with the cells pooled. A participation ratio is 1 where all atoms share a mode's energy equally.", "known_error": "They weren't checked against measurements. In four cells of various glasses, VASP's wavenumbers agreed within about 5 cm⁻¹ (root mean square). So small a cell describes the lowest band poorly, and overstates a localised mode's participation ratio.", "columns": ["per cent of the modes", "their mean diffusivity in mm²/s", "per cent of the conductivity at 300 K", "their mean participation ratio at Γ", "per cent of the infrared intensity at Γ, by the Born charges of every cell"], "by_wavenumber_per_cm": {"0 to 100": [3.2, 1.078, 10.4, 0.36, 0.3], "100 to 200": [11.1, 0.712, 22.7, 0.49, 1.2], "200 to 300": [13.3, 0.604, 21.4, 0.48, 2.7], "300 to 400": [13.6, 0.543, 17.6, 0.47, 7.3], "400 to 500": [12.1, 0.451, 11.4, 0.48, 11.0], "500 to 600": [10.8, 0.394, 7.4, 0.41, 12.6], "600 to 700": [9.9, 0.337, 4.8, 0.38, 13.7], "700 to 800": [8.1, 0.257, 2.4, 0.3, 15.1], "800 to 900": [5.9, 0.215, 1.1, 0.17, 11.5], "900 to 1000": [4.2, 0.149, 0.4, 0.1, 6.1], "1000 to 1100": [3.7, 0.1, 0.2, 0.07, 7.7], "1100 to 1200": [3.4, 0.159, 0.2, 0.07, 8.4], "1200 to 1300": [0.8, 0.129, 0.0, 0.04, 2.4]}}, "dielectric_response": {"method": "Perturbation theory in r²SCAN+rVV10 by our DFT code, on a shifted 2×2×2 mesh, with the ions' part from the harmonic modes at Γ. One soft mode can dominate that part in a cell, so these are medians over every cell.", "known_error": "These weren't themselves checked against measurements. In 356 oxide cells both constants were a median 2% above those of a method in VASP, whose static constant erred by about 25% against measured oxides. That one was 1.6 to 1.8 times too high for five of nine films with much La or Zr, and only 0.4 to 0.6 of the four highest measured constants, those of Nb₂O₅, SrTa₂O₆, LaLuO₃ and a bismuth borate.", "electronic_dielectric_constant": 2.59, "static_dielectric_constant": 6.65, "mean_born_charges_e": {"Al": 2.74, "O": -1.73, "P": 3.54, "Si": 3.12}}, "run_times": ["r²SCAN+rVV10 relaxation, perturbation theory with a field and Allen–Feldman sums in our DFT code, 6 runs (99 to 102 atoms): 323 to 461 s each on 16 vCPUs (AMD EPYC, Intel Xeon)."]}